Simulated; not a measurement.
{"material": "amorphous ZrO₂ on AlGaAs₂", "family": "amorphous insulators on silicon, germanium and other cubic channels", "design": {"channel": "AlGaAs2", "host": "Zr", "guest": null, "share": 0.1, "nitrogen": 0}, "what": "one periodic stack of amorphous ZrO₂ and AlGaAs₂(001), with two interfaces", "formula": "Al24Ga24Zr42As40O96", "method": "A stack is periodic, with two abrupt interfaces on AlGaAs₂(001), and has no native oxide, interlayer, hydrogen or fixed charge. Both of the channel's faces end in Al and Ga. The insulator has just enough extra anions to take the electrons of the faces' cut bonds. The channel is an unstrained, ordered cell of eight atoms, and not a random alloy. The insulator was melted and quenched between the faces by the learned potential PET-MAD, with every mass set to 25 u, under restraints that keep the channel whole, its back bonds free of anions, the anions apart and the film unpolarised. Then r²SCAN relaxed it for up to about eight steps at one k-point, with the channel's inner planes held, and lined up the two sides by the potentials at their atoms. The insulator's edges are medians over 6 cells of the glass alone, which PET-MAD quenched and r²SCAN relaxed. They are from PBE0 with 1/ε∞ of exact exchange, in one snapshot of PET-MAD's zero-point and 300 K vibrations. The channel's edges are HSE06's at r²SCAN's lattice, with the valence edge raised as spin–orbit coupling raises r²SCAN's. The code is our DFT code, but for the channel's lattice and spin–orbit shift and the glass's ε∞, which are VASP's.", "check_against_measurements": {"summary": "This method failed its check, against internal photoemission from one group on 12 channels and photoemission from seven groups on silicon. Between channels, a change in the insulator's conduction edge over the channel's valence edge was 0.68 eV off (root mean square), where 0.5 was allowed and predicting no change gives 0.70. A change of insulator was 0.69 eV off for electrons, against 0.64, and 0.87 for holes, against 0.92. Without silica, both were about twice as far off as predicting no change. Against internal photoemission, the conduction edges of insulators other than silica lay 0.5 eV too low on silicon, on average, and 0.5 eV too high on germanium. Barriers for holes were 0.7 eV too high on average, and Al₂O₃'s and HfO₂'s on silicon 0.9 to 2.3 eV too high. Nine of the alloy channels weren't compared, SiGe among them. The channel's gap, which the barrier for electrons subtracts, is unchecked, as are the density, the permittivity and the bonds.", "properties": {}}, "caveats": ["The potential feels no long-range field, and it sets where the ions near the interface end up, and so the interface's dipole. Melting eight pairs again in r²SCAN moved their mean barriers by up to 0.7 eV, and the standard errors leave that out.", "A stack has a gap if r²SCAN gives it over 0.3 eV at its one k-point. The others are averaged in, and the mean is unsound if they are the majority.", "By our own rule, a cell is partly crystallised if its cations' strongest Bragg peak is over half a perfect crystal's. Glassy ones have 0.15 to 0.4 of it, and some lie between.", "The hybrid's gaps of these glasses can miss those of real films by about 2 eV either way. Silica's is 9.9 eV against a measured 8.9 (Afanas'ev and Stesmans, 2000)."], "this_stack": {"electron_barrier_ev": 0.76, "hole_barrier_ev": 2.952, "r2scan_gap_at_one_k_point_ev": 1.812}, "mean_of_all_stacks": {"electron_barrier_ev": 0.765, "hole_barrier_ev": 2.947, "percent_with_a_gap": 100.0}, "partly_crystallised": false, "strongest_bragg_peak_of_the_cations": 0.237, "mean_atom_of_the_channel_faces": {"bonds_to_insulator_anions": 2.188, "bonds_to_insulator_cations": 0.125, "bonds_along_the_face": 0.0, "share_with_under_four_bonds": 0.0}, "largest_force_left_ev_angstrom": 0.074, "quench_ps": 13.8, "structure_from_learned_potential": {"lattice_angstrom": [[11.347, 0.0, 0.0], [0.0, 11.347, 0.0], [0.0, 0.0, 30.901]], "sites_fractional": [["Al", 0.9871, 0.9934, 0.4625], ["Ga", 0.2734, 0.2774, 0.4635], ["Al", 0.0035, 0.5388, 0.4686], ["Ga", 0.2454, 0.7207, 0.4545], ["Al", 0.5451, 0.03, 0.4656], ["Ga", 0.7482, 0.2311, 0.4479], ["Al", 0.5051, 0.4745, 0.4755], ["Ga", 0.7761, 0.7808, 0.4593], ["As", 0.1197, 0.3808, 0.4174], ["As", 0.3875, 0.1296, 0.4197], ["As", 0.133, 0.8803, 0.4177], ["As", 0.3888, 0.6082, 0.4148], ["As", 0.6245, 0.3809, 0.415], ["As", 0.8833, 0.1136, 0.4081], ["As", 0.6273, 0.8826, 0.4153], ["As", 0.8799, 0.6354, 0.4132], ["Al", 0.0078, 0.2544, 0.3681], ["Ga", 0.2562, 0.0054, 0.3708], ["Al", 0.0076, 0.7567, 0.3681], ["Ga", 0.2479, 0.497, 0.369], ["Al", 0.5012, 0.2529, 0.3686], ["Ga", 0.7491, 0.9979, 0.3652], ["Al", 0.4987, 0.7488, 0.3694], ["Ga", 0.7526, 0.5053, 0.3687], ["As", 0.1246, 0.125, 0.3213], ["As", 0.3754, 0.375, 0.3213], ["As", 0.1246, 0.625, 0.3213], ["As", 0.3754, 0.875, 0.3213], ["As", 0.6246, 0.125, 0.3213], ["As", 0.8754, 0.375, 0.3213], ["As", 0.6246, 0.625, 0.3213], ["As", 0.8754, 0.875, 0.3213], ["Al", 0.0, 0.0, 0.2754], ["Ga", 0.25, 0.25, 0.2754], ["Al", 0.0, 0.5, 0.2754], ["Ga", 0.25, 0.75, 0.2754], ["Al", 0.5, 0.0, 0.2754], ["Ga", 0.75, 0.25, 0.2754], ["Al", 0.5, 0.5, 0.2754], ["Ga", 0.75, 0.75, 0.2754], ["As", 0.1246, 0.375, 0.2295], ["As", 0.3754, 0.125, 0.2295], ["As", 0.1246, 0.875, 0.2295], ["As", 0.3754, 0.625, 0.2295], ["As", 0.6246, 0.375, 0.2295], ["As", 0.8754, 0.125, 0.2295], ["As", 0.6246, 0.875, 0.2295], ["As", 0.8754, 0.625, 0.2295], ["Al", 0.0, 0.25, 0.1836], ["Ga", 0.25, 0.0, 0.1836], ["Al", 0.0, 0.75, 0.1836], ["Ga", 0.25, 0.5, 0.1836], ["Al", 0.5, 0.25, 0.1836], ["Ga", 0.75, 0.0, 0.1836], ["Al", 0.5, 0.75, 0.1836], ["Ga", 0.75, 0.5, 0.1836], ["As", 0.1246, 0.125, 0.1377], ["As", 0.3754, 0.375, 0.1377], ["As", 0.1246, 0.625, 0.1377], ["As", 0.3754, 0.875, 0.1377], ["As", 0.6246, 0.125, 0.1377], ["As", 0.8754, 0.375, 0.1377], ["As", 0.6246, 0.625, 0.1377], ["As", 0.8754, 0.875, 0.1377], ["Al", 0.9965, 0.0059, 0.0895], ["Ga", 0.2483, 0.2438, 0.0891], ["Al", 0.9951, 0.5056, 0.0894], ["Ga", 0.2472, 0.7517, 0.092], ["Al", 0.5001, 0.0006, 0.0889], ["Ga", 0.759, 0.2395, 0.0926], ["Al", 0.5002, 0.4995, 0.0952], ["Ga", 0.7463, 0.7545, 0.093], ["As", 0.1142, 0.3702, 0.0418], ["As", 0.3734, 0.1206, 0.0392], ["As", 0.124, 0.8748, 0.0445], ["As", 0.3774, 0.6204, 0.0495], ["As", 0.619, 0.3649, 0.0548], ["As", 0.8829, 0.1348, 0.0421], ["As", 0.6263, 0.8703, 0.0423], ["As", 0.8646, 0.6403, 0.0443], ["Al", 0.977, 0.3382, 0.9792], ["Ga", 0.2695, 0.9645, 0.9956], ["Al", 0.9777, 0.7808, 0.9967], ["Ga", 0.2715, 0.4724, 0.0062], ["Al", 0.4987, 0.2643, 0.0005], ["Ga", 0.7699, 0.9885, 0.0008], ["Al", 0.4832, 0.7511, 0.0008], ["Ga", 0.7289, 0.4988, 0.0106], ["O", 0.137, 0.2592, 0.668], ["Zr", 0.9718, 0.04, 0.7195], ["O", 0.02, 0.9508, 0.5551], ["O", 0.5654, 0.6125, 0.494], ["O", 0.8721, 0.5351, 0.5065], ["O", 0.491, 0.3884, 0.6198], ["Zr", 0.996, 0.3383, 0.7042], ["Zr", 0.2056, 0.8494, 0.7118], ["O", 0.0553, 0.1041, 0.4917], ["O", 0.6342, 0.4727, 0.9561], ["O", 0.3197, 0.5856, 0.7978], ["O", 0.9665, 0.9036, 0.883], ["O", 0.1778, 0.6721, 0.6075], ["O", 0.7947, 0.1798, 0.5794], ["Zr", 0.9722, 0.9024, 0.8195], ["O", 0.0284, 0.2052, 0.7487], ["Zr", 0.4891, 0.7444, 0.5335], ["O", 0.3915, 0.8602, 0.9815], ["O", 0.5914, 0.2198, 0.9583], ["O", 0.7292, 0.2068, 0.7806], ["O", 0.4062, 0.3808, 0.9848], ["Zr", 0.4089, 0.9733, 0.774], ["Zr", 0.2394, 0.5065, 0.7449], ["O", 0.8889, 0.1424, 0.8698], ["O", 0.462, 0.4646, 0.8781], ["O", 0.0868, 0.1076, 0.9184], ["O", 0.1056, 0.0388, 0.8222], ["O", 0.392, 0.9311, 0.7112], ["O", 0.4663, 0.8615, 0.5863], ["O", 0.4154, 0.051, 0.6309], ["O", 0.801, 0.9225, 0.6007], ["O", 0.4079, 0.1085, 0.8985], ["O", 0.6604, 0.6344, 0.8434], ["O", 0.0095, 0.8182, 0.6372], ["Zr", 0.9945, 0.6668, 0.7415], ["O", 0.1747, 0.6716, 0.7217], ["Zr", 0.7017, 0.5685, 0.5416], ["O", 0.2998, 0.244, 0.6081], ["O", 0.822, 0.4061, 0.883], ["O", 0.7373, 0.0338, 0.9418], ["Zr", 0.9313, 0.384, 0.5397], ["O", 0.0296, 0.4982, 0.5828], ["Zr", 0.6805, 0.2588, 0.5417], ["O", 0.8196, 0.2883, 0.4991], ["Zr", 0.8312, 0.5628, 0.8392], ["O", 0.5338, 0.101, 0.7604], ["O", 0.6379, 0.1449, 0.486], ["O", 0.3658, 0.1983, 0.6959], ["Zr", 0.4268, 0.2568, 0.7533], ["O", 0.6322, 0.8261, 0.6654], ["O", 0.4836, 0.6812, 0.9486], ["O", 0.6154, 0.5375, 0.7048], ["O", 0.0519, 0.2678, 0.5734], ["O", 0.0283, 0.8533, 0.7372], ["Zr", 0.1629, 0.5924, 0.5434], ["O", 0.3197, 0.702, 0.5212], ["O", 0.7382, 0.7466, 0.519], ["Zr", 0.4939, 0.5502, 0.8258], ["Zr", 0.6936, 0.0306, 0.7858], ["Zr", 0.4943, 0.2219, 0.6485], ["O", 0.2792, 0.2112, 0.5226], ["O", 0.9157, 0.1704, 0.6759], ["Zr", 0.1264, 0.1116, 0.5489], ["O", 0.5142, 0.1903, 0.5671], ["O", 0.1186, 0.0542, 0.6151], ["Zr", 0.0059, 0.6313, 0.6269], ["Zr", 0.7364, 0.3273, 0.9335], ["O", 0.3163, 0.9084, 0.8536], ["Zr", 0.8059, 0.2725, 0.833], ["Zr", 0.4848, 0.5326, 0.6632], ["Zr", 0.8865, 0.8293, 0.5514], ["O", 0.5601, 0.3003, 0.7068], ["O", 0.0831, 0.7602, 0.8137], ["O", 0.0577, 0.4701, 0.6608], ["Zr", 0.4628, 0.8596, 0.654], ["O", 0.6433, 0.1294, 0.6508], ["Zr", 0.6807, 0.4017, 0.7388], ["O", 0.2554, 0.8864, 0.649], ["Zr", 0.1467, 0.2069, 0.7979], ["Zr", 0.0325, 0.2661, 0.8904], ["Zr", 0.6189, 0.8228, 0.8464], ["Zr", 0.4559, 0.5079, 0.9393], ["Zr", 0.3916, 0.3373, 0.5556], ["O", 0.2605, 0.3369, 0.769], ["O", 0.237, 0.7037, 0.8916], ["O", 0.3527, 0.4707, 0.6984], ["O", 0.3206, 0.1256, 0.7893], ["Zr", 0.1081, 0.587, 0.9178], ["O", 0.8401, 0.9566, 0.685], ["O", 0.6706, 0.2388, 0.8801], ["O", 0.8872, 0.8896, 0.485], ["O", 0.9041, 0.9048, 0.9763], ["O", 0.571, 0.4065, 0.5267], ["O", 0.5601, 0.8821, 0.7888], ["O", 0.0433, 0.6825, 0.9619], ["Zr", 0.2537, 0.7448, 0.8261], ["O", 0.4488, 0.72, 0.8496], ["O", 0.7694, 0.4173, 0.5699], ["O", 0.9963, 0.3029, 0.8276], ["O", 0.906, 0.2311, 0.9448], ["O", 0.2576, 0.9778, 0.5552], ["O", 0.2727, 0.5321, 0.9497], ["O", 0.3726, 0.3976, 0.4902], ["O", 0.8779, 0.0153, 0.7747], ["O", 0.0602, 0.482, 0.7471], ["O", 0.5688, 0.6409, 0.5773], ["O", 0.5428, 0.8936, 0.9018], ["Zr", 0.1388, 0.8604, 0.5965], ["O", 0.0777, 0.4455, 0.5082], ["O", 0.0609, 0.4035, 0.9345], ["Zr", 0.4213, 0.0248, 0.5633], ["O", 0.2682, 0.4588, 0.5741], ["O", 0.0332, 0.7259, 0.5555], ["Zr", 0.8007, 0.8042, 0.6526], ["O", 0.1189, 0.644, 0.4797], ["O", 0.514, 0.4098, 0.783], ["O", 0.1529, 0.0275, 0.7095], ["O", 0.638, 0.0326, 0.8455], ["O", 0.2493, 0.9493, 0.9344], ["O", 0.8304, 0.3856, 0.7081], ["Zr", 0.9186, 0.0303, 0.9213], ["Zr", 0.2399, 0.1022, 0.657], ["Zr", 0.2405, 0.061, 0.8816], ["O", 0.7822, 0.8639, 0.8262], ["O", 0.9821, 0.587, 0.8731], ["O", 0.9024, 0.6687, 0.6864], ["O", 0.4961, 0.9409, 0.5096], ["O", 0.1964, 0.2354, 0.8626], ["O", 0.8424, 0.41, 0.9835], ["Zr", 0.5813, 0.0899, 0.905], ["O", 0.2801, 0.8447, 0.7721], ["O", 0.8781, 0.652, 0.7874], ["Zr", 0.8021, 0.0884, 0.6344], ["Zr", 0.1492, 0.366, 0.6152], ["Zr", 0.3772, 0.8226, 0.913], ["O", 0.7678, 0.4331, 0.7998], ["O", 0.8364, 0.6843, 0.5997], ["O", 0.4202, 0.6932, 0.6608]]}, "structure_after_r2scan": {"lattice_angstrom": [[11.347, 0.0, 0.0], [0.0, 11.347, 0.0], [0.0, 0.0, 30.901]], "sites_fractional": [["Al", 0.9899, 0.995, 0.4596], ["Ga", 0.2686, 0.2789, 0.4612], ["Al", 0.0038, 0.5332, 0.4638], ["Ga", 0.2471, 0.7202, 0.4534], ["Al", 0.5404, 0.026, 0.4643], ["Ga", 0.743, 0.2253, 0.4469], ["Al", 0.5001, 0.4714, 0.4754], ["Ga", 0.7794, 0.7833, 0.4547], ["As", 0.1183, 0.3794, 0.4148], ["As", 0.3843, 0.1296, 0.4191], ["As", 0.1353, 0.879, 0.4167], ["As", 0.3893, 0.6072, 0.4139], ["As", 0.6238, 0.3794, 0.4155], ["As", 0.8806, 0.1135, 0.4068], ["As", 0.625, 0.8815, 0.4139], ["As", 0.8793, 0.6355, 0.4107], ["Al", 0.0047, 0.2527, 0.3669], ["Ga", 0.2564, 0.0056, 0.3699], ["Al", 0.0084, 0.7572, 0.3673], ["Ga", 0.2486, 0.4978, 0.368], ["Al", 0.5011, 0.2525, 0.3687], ["Ga", 0.7475, 0.9969, 0.3644], ["Al", 0.4978, 0.7474, 0.3686], ["Ga", 0.7508, 0.5036, 0.3683], ["As", 0.1246, 0.125, 0.3213], ["As", 0.3754, 0.375, 0.3213], ["As", 0.1246, 0.625, 0.3213], ["As", 0.3754, 0.875, 0.3213], ["As", 0.6246, 0.125, 0.3213], ["As", 0.8754, 0.375, 0.3213], ["As", 0.6246, 0.625, 0.3213], ["As", 0.8754, 0.875, 0.3213], ["Al", 0.0, 0.0, 0.2754], ["Ga", 0.25, 0.25, 0.2754], ["Al", 0.0, 0.5, 0.2754], ["Ga", 0.25, 0.75, 0.2754], ["Al", 0.5, 0.0, 0.2754], ["Ga", 0.75, 0.25, 0.2754], ["Al", 0.5, 0.5, 0.2754], ["Ga", 0.75, 0.75, 0.2754], ["As", 0.1246, 0.375, 0.2295], ["As", 0.3754, 0.125, 0.2295], ["As", 0.1246, 0.875, 0.2295], ["As", 0.3754, 0.625, 0.2295], ["As", 0.6246, 0.375, 0.2295], ["As", 0.8754, 0.125, 0.2295], ["As", 0.6246, 0.875, 0.2295], ["As", 0.8754, 0.625, 0.2295], ["Al", 0.0, 0.25, 0.1836], ["Ga", 0.25, 0.0, 0.1836], ["Al", 0.0, 0.75, 0.1836], ["Ga", 0.25, 0.5, 0.1836], ["Al", 0.5, 0.25, 0.1836], ["Ga", 0.75, 0.0, 0.1836], ["Al", 0.5, 0.75, 0.1836], ["Ga", 0.75, 0.5, 0.1836], ["As", 0.1246, 0.125, 0.1377], ["As", 0.3754, 0.375, 0.1377], ["As", 0.1246, 0.625, 0.1377], ["As", 0.3754, 0.875, 0.1377], ["As", 0.6246, 0.125, 0.1377], ["As", 0.8754, 0.375, 0.1377], ["As", 0.6246, 0.625, 0.1377], ["As", 0.8754, 0.875, 0.1377], ["Al", 0.9965, 0.0063, 0.0899], ["Ga", 0.2489, 0.2446, 0.0895], ["Al", 0.996, 0.5049, 0.0893], ["Ga", 0.2485, 0.7498, 0.0926], ["Al", 0.5023, 0.9996, 0.0893], ["Ga", 0.76, 0.2394, 0.0928], ["Al", 0.5012, 0.4982, 0.0952], ["Ga", 0.7465, 0.7549, 0.0934], ["As", 0.1122, 0.369, 0.0407], ["As", 0.3784, 0.1239, 0.0402], ["As", 0.1239, 0.8736, 0.0459], ["As", 0.3782, 0.6184, 0.0493], ["As", 0.6219, 0.3657, 0.0542], ["As", 0.8871, 0.1387, 0.0412], ["As", 0.6304, 0.872, 0.0416], ["As", 0.868, 0.6434, 0.0446], ["Al", 0.9762, 0.3443, 0.9773], ["Ga", 0.274, 0.9651, 0.0011], ["Al", 0.9793, 0.7846, 0.9966], ["Ga", 0.2689, 0.4741, 0.006], ["Al", 0.5018, 0.268, 0.9996], ["Ga", 0.7769, 0.9906, 0.0006], ["Al", 0.4871, 0.7492, 0.002], ["Ga", 0.7311, 0.5036, 0.0113], ["O", 0.1246, 0.2581, 0.6647], ["Zr", 0.9598, 0.0348, 0.725], ["O", 0.0188, 0.9525, 0.5493], ["O", 0.5659, 0.6067, 0.4935], ["O", 0.8723, 0.5291, 0.5011], ["O", 0.4795, 0.3835, 0.6203], ["Zr", 0.9786, 0.3356, 0.6994], ["Zr", 0.1946, 0.8498, 0.7121], ["O", 0.0585, 0.1086, 0.4874], ["O", 0.6297, 0.4796, 0.957], ["O", 0.3038, 0.5928, 0.7993], ["O", 0.9647, 0.9248, 0.8745], ["O", 0.167, 0.6694, 0.6034], ["O", 0.7802, 0.1823, 0.5815], ["Zr", 0.9446, 0.8715, 0.8142], ["O", 0.0071, 0.2141, 0.7463], ["Zr", 0.487, 0.7429, 0.5296], ["O", 0.3896, 0.8557, 0.9849], ["O", 0.5981, 0.2271, 0.9576], ["O", 0.7272, 0.2287, 0.7817], ["O", 0.4027, 0.379, 0.9836], ["Zr", 0.4042, 0.9813, 0.7663], ["Zr", 0.2205, 0.5079, 0.7487], ["O", 0.8955, 0.1583, 0.8683], ["O", 0.449, 0.4674, 0.8791], ["O", 0.0881, 0.1126, 0.9213], ["O", 0.0467, 0.0271, 0.7922], ["O", 0.3887, 0.9229, 0.707], ["O", 0.449, 0.8525, 0.5842], ["O", 0.4009, 0.0452, 0.6285], ["O", 0.7907, 0.9238, 0.5959], ["O", 0.4197, 0.1238, 0.9031], ["O", 0.6314, 0.6285, 0.8361], ["O", 0.9892, 0.8152, 0.6254], ["Zr", 0.9814, 0.6604, 0.7332], ["O", 0.1643, 0.6702, 0.7202], ["Zr", 0.7118, 0.5822, 0.5419], ["O", 0.2859, 0.2414, 0.6053], ["O", 0.8, 0.4317, 0.8805], ["O", 0.7399, 0.0354, 0.9418], ["Zr", 0.9263, 0.3805, 0.5349], ["O", 0.0236, 0.4946, 0.5778], ["Zr", 0.6726, 0.2578, 0.5404], ["O", 0.8155, 0.2772, 0.4982], ["Zr", 0.8201, 0.6008, 0.8383], ["O", 0.5191, 0.1246, 0.7619], ["O", 0.6321, 0.1407, 0.4849], ["O", 0.3582, 0.1946, 0.6924], ["Zr", 0.4028, 0.2736, 0.7488], ["O", 0.6218, 0.8263, 0.6597], ["O", 0.4825, 0.685, 0.9485], ["O", 0.6125, 0.542, 0.7105], ["O", 0.0448, 0.2638, 0.57], ["O", 0.0168, 0.8446, 0.733], ["Zr", 0.1594, 0.588, 0.5384], ["O", 0.3162, 0.6979, 0.5176], ["O", 0.7429, 0.7495, 0.5136], ["Zr", 0.476, 0.5482, 0.8253], ["Zr", 0.6749, 0.0586, 0.7868], ["Zr", 0.4885, 0.2137, 0.6459], ["O", 0.2782, 0.2083, 0.5198], ["O", 0.9056, 0.1646, 0.6766], ["Zr", 0.1249, 0.1101, 0.5451], ["O", 0.5077, 0.1852, 0.5686], ["O", 0.117, 0.0461, 0.611], ["Zr", 0.996, 0.6282, 0.62], ["Zr", 0.7343, 0.3417, 0.9324], ["O", 0.3027, 0.9235, 0.8578], ["Zr", 0.8125, 0.3013, 0.8331], ["Zr", 0.4813, 0.5066, 0.6708], ["Zr", 0.8865, 0.8334, 0.5472], ["O", 0.5429, 0.3185, 0.7028], ["O", 0.0852, 0.7666, 0.8159], ["O", 0.0432, 0.4685, 0.6562], ["Zr", 0.4493, 0.8373, 0.6506], ["O", 0.6356, 0.1235, 0.6542], ["Zr", 0.676, 0.4024, 0.7415], ["O", 0.2412, 0.8665, 0.6487], ["Zr", 0.1293, 0.1887, 0.7931], ["Zr", 0.0356, 0.2673, 0.8892], ["Zr", 0.6052, 0.8215, 0.8471], ["Zr", 0.4511, 0.5101, 0.9402], ["Zr", 0.3847, 0.3342, 0.5532], ["O", 0.2366, 0.3379, 0.77], ["O", 0.2319, 0.7118, 0.8932], ["O", 0.3448, 0.4549, 0.708], ["O", 0.2984, 0.1233, 0.7787], ["Zr", 0.1031, 0.5924, 0.9166], ["O", 0.8417, 0.9478, 0.6809], ["O", 0.6791, 0.2398, 0.8791], ["O", 0.8874, 0.8932, 0.4811], ["O", 0.9084, 0.9077, 0.9739], ["O", 0.5519, 0.3924, 0.5262], ["O", 0.5548, 0.9004, 0.7898], ["O", 0.0406, 0.6839, 0.9617], ["Zr", 0.2521, 0.7596, 0.8281], ["O", 0.4382, 0.7306, 0.8512], ["O", 0.7646, 0.4181, 0.5646], ["O", 0.9965, 0.3174, 0.8276], ["O", 0.9037, 0.2412, 0.942], ["O", 0.253, 0.9728, 0.5505], ["O", 0.2686, 0.5365, 0.9497], ["O", 0.3614, 0.4014, 0.4878], ["O", 0.828, 0.9801, 0.771], ["O", 0.0417, 0.4844, 0.7431], ["O", 0.5747, 0.6529, 0.5741], ["O", 0.5337, 0.8995, 0.9017], ["Zr", 0.1344, 0.8568, 0.5923], ["O", 0.0763, 0.4405, 0.5043], ["O", 0.0617, 0.4073, 0.9322], ["Zr", 0.4151, 0.0193, 0.5622], ["O", 0.2608, 0.4562, 0.5713], ["O", 0.0309, 0.7244, 0.5481], ["Zr", 0.7908, 0.8051, 0.6469], ["O", 0.1196, 0.6373, 0.4746], ["O", 0.5025, 0.4086, 0.7838], ["O", 0.1369, 0.025, 0.7055], ["O", 0.663, 0.0192, 0.8483], ["O", 0.2537, 0.9542, 0.9401], ["O", 0.8131, 0.3828, 0.704], ["Zr", 0.9213, 0.0362, 0.9187], ["Zr", 0.2261, 0.1063, 0.6548], ["Zr", 0.2589, 0.07, 0.891], ["O", 0.7827, 0.7898, 0.8465], ["O", 0.9739, 0.5988, 0.872], ["O", 0.8907, 0.6663, 0.6784], ["O", 0.495, 0.9348, 0.5086], ["O", 0.1856, 0.2085, 0.8564], ["O", 0.8437, 0.4208, 0.9808], ["Zr", 0.5962, 0.0937, 0.9059], ["O", 0.276, 0.8541, 0.7721], ["O", 0.8842, 0.6867, 0.7848], ["Zr", 0.794, 0.0851, 0.6346], ["Zr", 0.1398, 0.365, 0.6111], ["Zr", 0.3737, 0.8218, 0.917], ["O", 0.7761, 0.4579, 0.7962], ["O", 0.8256, 0.6771, 0.591], ["O", 0.4213, 0.6686, 0.6611]]}, "definitions": "The barrier for holes is the channel's valence edge less the insulator's, and that for electrons is the insulator's conduction edge less the channel's. By our own rule, the glass's valence edge passes over one filled level for every 20 anions, which in oxides usually puts it 0.2 to 0.7 eV under the highest, and with nitrogen can put it further. Its conduction edge passes over up to as many empty levels that are spread over fewer than ten atoms.", "run_times": ["r²SCAN and HSE06 on the channel's crystal in our DFT code (8 atoms): 41 s on 16 vCPUs (AMD EPYC).", "melt, quench and vibrations of the glass with PET-MAD, 6 runs (99 atoms): 888 to 1,535 s each on 4 vCPUs (AMD EPYC, Intel Xeon).", "r²SCAN relaxation of the glass in our DFT code, 6 runs (99 atoms): 70 to 394 s each on 16 vCPUs (AMD EPYC, Intel Xeon).", "levels of the glass in our DFT code, once with HSE06 and twice with dielectric-dependent PBE0, 6 runs (99 atoms): 195 to 486 s each on 16 vCPUs (AMD EPYC, Intel Xeon).", "melt and quench of the insulator on the channel with PET-MAD, 10 runs (226 atoms): 1,112 to 1,556 s each on 16 vCPUs (AMD EPYC, Intel Xeon).", "r²SCAN relaxation of the stack in our DFT code, 10 runs (226 atoms): 187 to 436 s each on 16 vCPUs (AMD EPYC, Intel Xeon)."]}